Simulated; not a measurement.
{"material": "amorphous Nb₀.₉Ti₀.₁O₂.₄₅ on SiGe", "family": "amorphous insulators on silicon, germanium and other cubic channels", "design": {"channel": "SiGe", "host": "Nb", "guest": "Ti", "share": 0.1, "nitrogen": 0}, "what": "one cell of amorphous Nb₀.₉Ti₀.₁O₂.₄₅", "formula": "Nb26Ti3O71", "method": "Quenched from the melt with the learned potential PET-MAD, which also gave the vibrations, and relaxed with its cell in r²SCAN (our DFT code). The gap with vibrations is from one snapshot, so its difference from the gap at rest is noisy. A gap is at Γ. It passes over one filled level for every 20 anions, and up to as many empty ones that are spread over fewer than ten atoms. The number of empty levels that are passed over is 0 in r²SCAN, 0 in HSE06, and in dielectric-dependent PBE0 0 at rest and 1 in the snapshot. So those four gaps may not all end on the same level. With no empty level passed over in each, and the same filled ones, the gaps would be 3.55, 4.61, 5.51 and 5.18 eV. Our DFT code is version 0.2.0, and VASP is version 6.6.1, in our patched build r10. PET-MAD gives forces in two ways, as the gradient of its energy and by a quicker direct prediction, which needn't agree with it. This cell was quenched with the gradient, and the glasses in the method's own check against measurements with the direct forces. The optical permittivity is from r²SCAN in VASP.", "check_against_measurements": {"summary": "This method failed its check, against internal photoemission from one group on 12 channels and photoemission from seven groups on silicon. Between channels, a change in the insulator's conduction edge over the channel's valence edge was 0.68 eV off (root mean square), where 0.5 was allowed and predicting no change gives 0.70. A change of insulator was 0.69 eV off for electrons, against 0.64, and 0.87 for holes, against 0.92. Without silica, both were about twice as far off as predicting no change. Against internal photoemission, the conduction edges of insulators other than silica lay 0.5 eV too low on silicon, on average, and 0.5 eV too high on germanium. Barriers for holes were 0.7 eV too high on average, and Al₂O₃'s and HfO₂'s on silicon 0.9 to 2.3 eV too high. Nine of the alloy channels weren't compared, SiGe among them. The channel's gap, which the barrier for electrons subtracts, is unchecked, as are the density, the permittivity and the bonds.", "properties": {}}, "caveats": ["By our own rule, a cell is partly crystallised if its cations' strongest Bragg peak is over half a perfect crystal's. Glassy ones have 0.15 to 0.4 of it, and some lie between.", "The hybrid's gaps of these glasses can miss those of real films by about 2 eV either way. Silica's is 9.9 eV against a measured 8.9 (Afanas'ev and Stesmans, 2000)."], "quench_ps": 13.8, "partly_crystallised": false, "density_g_cm3": 3.511, "optical_permittivity_zz": 3.783, "gap_ev": {"r2scan": 3.548, "hse06": 4.614, "dielectric_dependent_pbe0": 5.508, "dielectric_dependent_pbe0_with_vibrations": 5.324}, "cations": {"Nb": {"anions_around": 5.077, "median_bond_angstrom": 1.919}, "Ti": {"anions_around": 5.0, "median_bond_angstrom": 1.88}}, "largest_force_left_ev_angstrom": 0.027, "structure_from_learned_potential": {"lattice_angstrom": [[12.094, 0.0, 0.0], [0.0, 12.094, 0.0], [0.0, 0.0, 12.094]], "sites_fractional": [["Nb", 0.1369, 0.3376, 0.1383], ["Nb", 0.2489, 0.0936, 0.2647], ["Nb", 0.8828, 0.2715, 0.4761], ["Ti", 0.3173, 0.3566, 0.9515], ["Ti", 0.9094, 0.6198, 0.4302], ["O", 0.0554, 0.9346, 0.5163], ["O", 0.4252, 0.1561, 0.6266], ["Nb", 0.3336, 0.2127, 0.5212], ["O", 0.7379, 0.3193, 0.4328], ["O", 0.4261, 0.4547, 0.896], ["O", 0.9223, 0.3157, 0.3202], ["O", 0.0385, 0.2877, 0.5156], ["O", 0.6986, 0.8574, 0.4533], ["Nb", 0.1651, 0.5558, 0.8104], ["O", 0.998, 0.7057, 0.5378], ["O", 0.1511, 0.6845, 0.7069], ["O", 0.5837, 0.4699, 0.4736], ["O", 0.8644, 0.0577, 0.809], ["O", 0.3406, 0.1238, 0.3858], ["O", 0.3383, 0.9802, 0.9507], ["O", 0.741, 0.8242, 0.2234], ["O", 0.5546, 0.9578, 0.0701], ["Nb", 0.0641, 0.0815, 0.502], ["O", 0.5945, 0.6794, 0.3417], ["Nb", 0.8855, 0.4169, 0.2152], ["O", 0.8443, 0.113, 0.0756], ["Nb", 0.0694, 0.6487, 0.0694], ["Nb", 0.3156, 0.8263, 0.3819], ["O", 0.2351, 0.2404, 0.2152], ["O", 0.428, 0.3421, 0.0816], ["O", 0.5383, 0.9397, 0.6189], ["O", 0.3665, 0.4922, 0.2633], ["O", 0.0423, 0.8832, 0.7305], ["O", 0.2465, 0.3401, 0.5542], ["O", 0.2064, 0.1174, 0.551], ["Ti", 0.8887, 0.8109, 0.2148], ["Nb", 0.1145, 0.4293, 0.5383], ["O", 0.9308, 0.7401, 0.3357], ["O", 0.2295, 0.8064, 0.5133], ["O", 0.2299, 0.4422, 0.0656], ["Nb", 0.6251, 0.6134, 0.4763], ["O", 0.5279, 0.6649, 0.8076], ["O", 0.5471, 0.8855, 0.8362], ["O", 0.3589, 0.2104, 0.9062], ["O", 0.5622, 0.2125, 0.2713], ["Nb", 0.4425, 0.6071, 0.9171], ["Nb", 0.2497, 0.113, 0.9535], ["Nb", 0.7559, 0.2241, 0.0288], ["O", 0.0079, 0.0103, 0.9591], ["O", 0.9043, 0.126, 0.4549], ["Nb", 0.101, 0.7889, 0.6052], ["O", 0.3085, 0.693, 0.3161], ["O", 0.9794, 0.4906, 0.4692], ["Nb", 0.5812, 0.0898, 0.6105], ["O", 0.2573, 0.928, 0.2847], ["O", 0.5511, 0.6932, 0.5859], ["O", 0.1873, 0.2554, 0.0018], ["O", 0.388, 0.0851, 0.1629], ["O", 0.6158, 0.1709, 0.0552], ["Nb", 0.2258, 0.5455, 0.3078], ["Nb", 0.4664, 0.8948, 0.9662], ["O", 0.0205, 0.2222, 0.1306], ["O", 0.9329, 0.717, 0.1021], ["O", 0.1146, 0.0956, 0.3474], ["O", 0.4393, 0.3117, 0.4472], ["O", 0.8384, 0.2725, 0.6344], ["Nb", 0.017, 0.0216, 0.7893], ["O", 0.7784, 0.6174, 0.5015], ["Nb", 0.5379, 0.0916, 0.1763], ["O", 0.0058, 0.4505, 0.1241], ["O", 0.4639, 0.8541, 0.3927], ["O", 0.3655, 0.8055, 0.7013], ["O", 0.1972, 0.5453, 0.4602], ["O", 0.1494, 0.4122, 0.2863], ["O", 0.7788, 0.2505, 0.8808], ["O", 0.0623, 0.5742, 0.9213], ["O", 0.5924, 0.4163, 0.2619], ["O", 0.2932, 0.6255, 0.8685], ["O", 0.4298, 0.7527, 0.0016], ["Nb", 0.5839, 0.3137, 0.3928], ["Nb", 0.506, 0.8022, 0.6994], ["Nb", 0.6246, 0.8444, 0.3335], ["O", 0.1706, 0.0603, 0.1017], ["O", 0.5942, 0.9944, 0.2805], ["O", 0.9598, 0.9485, 0.1929], ["O", 0.2275, 0.417, 0.8393], ["O", 0.1623, 0.0858, 0.8321], ["O", 0.6211, 0.1792, 0.7381], ["O", 0.1521, 0.757, 0.0335], ["Nb", 0.4796, 0.4546, 0.1645], ["Nb", 0.006, 0.0635, 0.0999], ["O", 0.5133, 0.5651, 0.0631], ["Nb", 0.7789, 0.1673, 0.7317], ["O", 0.7785, 0.3537, 0.1158], ["O", 0.7402, 0.0621, 0.6233], ["O", 0.0144, 0.1039, 0.6609], ["O", 0.1254, 0.6212, 0.2168], ["O", 0.5936, 0.1639, 0.4803], ["O", 0.8501, 0.5399, 0.2926], ["O", 0.0949, 0.478, 0.6784]]}, "structure_after_r2scan": {"lattice_angstrom": [[12.277, -0.179, 0.035], [-0.179, 11.711, 0.178], [0.035, 0.178, 12.16]], "sites_fractional": [["Nb", 0.1401, 0.3422, 0.136], ["Nb", 0.253, 0.0923, 0.2627], ["Nb", 0.8851, 0.2974, 0.4787], ["Ti", 0.3146, 0.3468, 0.9486], ["Ti", 0.911, 0.6126, 0.4358], ["O", 0.0435, 0.9378, 0.5211], ["O", 0.4267, 0.1529, 0.6257], ["Nb", 0.3308, 0.2089, 0.5236], ["O", 0.7453, 0.3289, 0.4254], ["O", 0.4262, 0.4479, 0.894], ["O", 0.9267, 0.3186, 0.3121], ["O", 0.0518, 0.2802, 0.5067], ["O", 0.6897, 0.8293, 0.4577], ["Nb", 0.1684, 0.5526, 0.8062], ["O", 0.0002, 0.6934, 0.5414], ["O", 0.1528, 0.6856, 0.7051], ["O", 0.5906, 0.4721, 0.4804], ["O", 0.8689, 0.0538, 0.8183], ["O", 0.3338, 0.1174, 0.3936], ["O", 0.3151, 0.973, 0.9664], ["O", 0.7431, 0.8067, 0.2309], ["O", 0.5344, 0.9519, 0.0785], ["Nb", 0.0558, 0.092, 0.4924], ["O", 0.5777, 0.6757, 0.344], ["Nb", 0.8902, 0.4218, 0.2096], ["O", 0.8518, 0.1115, 0.0659], ["Nb", 0.0677, 0.6594, 0.0548], ["Nb", 0.3206, 0.8351, 0.3929], ["O", 0.2384, 0.245, 0.2141], ["O", 0.4276, 0.3313, 0.0846], ["O", 0.5411, 0.9394, 0.6192], ["O", 0.3603, 0.4934, 0.2575], ["O", 0.0361, 0.8771, 0.7309], ["O", 0.255, 0.3507, 0.5463], ["O", 0.1989, 0.1239, 0.5535], ["Ti", 0.8883, 0.797, 0.217], ["Nb", 0.1202, 0.425, 0.5358], ["O", 0.9427, 0.7383, 0.34], ["O", 0.2278, 0.8224, 0.5205], ["O", 0.2396, 0.4408, 0.0597], ["Nb", 0.6269, 0.6243, 0.4812], ["O", 0.5345, 0.6676, 0.8178], ["O", 0.522, 0.8973, 0.8404], ["O", 0.3436, 0.1969, 0.911], ["O", 0.5664, 0.2133, 0.2757], ["Nb", 0.4409, 0.6037, 0.9193], ["Nb", 0.2226, 0.1013, 0.9497], ["Nb", 0.7615, 0.2244, 0.0228], ["O", 0.0374, 0.0482, 0.9549], ["O", 0.906, 0.1418, 0.4577], ["Nb", 0.0964, 0.7927, 0.6039], ["O", 0.3168, 0.6918, 0.343], ["O", 0.9584, 0.4634, 0.4836], ["Nb", 0.5828, 0.0953, 0.6191], ["O", 0.2535, 0.9204, 0.2869], ["O", 0.5543, 0.6894, 0.5962], ["O", 0.1747, 0.2511, 0.9995], ["O", 0.3932, 0.0829, 0.1816], ["O", 0.6218, 0.1676, 0.0556], ["Nb", 0.2261, 0.5558, 0.2971], ["Nb", 0.4462, 0.8952, 0.9727], ["O", 0.0219, 0.2211, 0.1446], ["O", 0.9297, 0.7002, 0.1059], ["O", 0.1157, 0.0928, 0.3472], ["O", 0.4422, 0.3083, 0.4414], ["O", 0.8443, 0.2792, 0.6335], ["Nb", 0.0202, 0.0224, 0.7834], ["O", 0.7806, 0.6192, 0.4987], ["Nb", 0.5439, 0.0937, 0.1805], ["O", 0.0136, 0.4559, 0.12], ["O", 0.468, 0.8705, 0.3871], ["O", 0.3674, 0.792, 0.6956], ["O", 0.1698, 0.5543, 0.445], ["O", 0.1471, 0.4179, 0.2809], ["O", 0.7837, 0.2539, 0.8766], ["O", 0.0679, 0.5717, 0.918], ["O", 0.589, 0.4239, 0.2633], ["O", 0.2955, 0.6218, 0.8636], ["O", 0.4121, 0.745, 0.0059], ["Nb", 0.5865, 0.3215, 0.3962], ["Nb", 0.5051, 0.8006, 0.7053], ["Nb", 0.6246, 0.8407, 0.3321], ["O", 0.1684, 0.0549, 0.1148], ["O", 0.6221, 0.9971, 0.2727], ["O", 0.955, 0.9399, 0.1865], ["O", 0.2295, 0.4086, 0.8357], ["O", 0.1712, 0.0768, 0.8072], ["O", 0.6317, 0.1793, 0.7431], ["O", 0.1198, 0.7875, 0.0043], ["Nb", 0.4746, 0.4485, 0.1656], ["Nb", 0.0076, 0.0677, 0.1035], ["O", 0.5125, 0.5603, 0.0612], ["Nb", 0.789, 0.1618, 0.7315], ["O", 0.786, 0.355, 0.1088], ["O", 0.7412, 0.0582, 0.6285], ["O", 0.0046, 0.1086, 0.6603], ["O", 0.1551, 0.6387, 0.1872], ["O", 0.6021, 0.1737, 0.4895], ["O", 0.8594, 0.5417, 0.2952], ["O", 0.1014, 0.4702, 0.676]]}, "run_times": ["r²SCAN and HSE06 on the channel's crystal in our DFT code (8 atoms): 40 s on 16 vCPUs (AMD EPYC).", "melt and quench of the insulator on the channel with PET-MAD, 10 runs (218 atoms): 491 to 1,138 s each on 16 vCPUs (AMD EPYC, Intel Xeon).", "r²SCAN relaxation of the stack in our DFT code, 10 runs (218 atoms): 275 to 552 s each on 16 vCPUs (AMD EPYC, Intel Xeon).", "melt, quench and vibrations of the glass with PET-MAD, on its energy's gradient, 6 runs (100 atoms): 3,524 to 3,792 s each on 4 vCPUs (AMD EPYC).", "r²SCAN relaxation of the glass in our DFT code, 6 runs (100 atoms): 214 to 524 s each on 16 vCPUs (AMD EPYC, Intel Xeon).", "levels of the glass in our DFT code, once with HSE06 and twice with dielectric-dependent PBE0, 6 runs (100 atoms): 259 to 1,019 s each on 16 vCPUs (AMD EPYC, Intel Xeon)."]}